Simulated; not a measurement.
{"formula": "Ba2Mn2S5", "space_group": "C2/m", "property": "magnetocrystalline anisotropy and orbital moments", "method": {"name": "r²SCAN with spin–orbit coupling, in the projected form, by second variation", "program": "dft", "known_error": "Our tests hardly cover such a crystal, and so don't give its error. r²SCAN has no unique form for spins that can tilt. On 60 random magnets with small cells, in the DFT code but with older PAW data and coarser k-meshes, the spin–orbit part in its multicollinear form, which we trust less, differed from the projected form's by a median of 21%, and had the other sign for 6. In the projected form, second variation came within 10% of self-consistent runs for 56 of the 58 of those that had both."}, "notes": ["These values belong to the calculated collinear order, which may well not be the real one, and another order would have others.", "In the calculated order, spins are opposed in all of the Mn–Mn pairs at 3.53 Å and in none at 4.15 Å. The real crystal's pattern can be another.", "The anisotropy is for 0 K, and includes the dipolar energy. We haven't tested the orbital moments against measurements.", "The remaining notes are on the crystal's structure and ground state.", "r²SCAN can choose the wrong magnetic order, or give one to a crystal that really has none."], "caution": "Some of these results are doubtful; see the notes after them.", "structure": {"cell": {"a": 13.13, "b": 4.15, "c": 8.069, "beta": 93.79}, "sites": [["Ba", "4i", 0.42, 0, 0.6992], ["Mn", "4i", 0.1629, 0, 0.884], ["S", "2a", 0, 0, 0], ["S", "4i", 0.102, 0, 0.6133], ["S", "4i", 0.2495, 0, 0.1524]], "relaxed_in": "r²SCAN", "starting_structure": "a calculated one from the Alexandria database"}, "values": {"anisotropy_constant_MJ_per_m3": 0.061, "anisotropy_energy_meV_per_magnetic_atom": 0.041, "easy_axis": "b", "hard_axis": "[0.23 0 1]", "direction_is_clear_of_the_known_error": false, "orbital_moments_μB": {"spins along b": {"Mn": 0.004}, "spins along [2 0 −1]": {"Mn": 0.0}}}, "ground_state": {"method": "r²SCAN", "program": "dft", "energy_above_hull_meV_per_atom": 85, "magnetic_order": "antiferromagnetic"}, "notes_on_the_results": {"notes": ["These values may be far off, even in sign, since it is an insulator whose Mn has 4 of one spin's d orbitals, and none of the other's, over 80% full.", "Spin–orbit coupling is added to the collinear state by second variation. In r²SCAN the spin moments within atomic spheres are Mn ±3.51 μB. Without spin–orbit coupling, and on a rough k-mesh, the gap is about 0.6 eV.", "The easiest direction comes out as b. Spins along [2 0 −1] cost 0.041 meV per magnetic atom more, and along [0.23 0 1], the hardest, 0.316. The barrier between the first two is K = 0.061 MJ/m³. K is less than semilocal functionals usually miss by in an insulator, so which direction is easier isn't settled.", "In meV per magnetic atom, the energy along [2 0 −1] less that along b is made of +0.0150 from spin–orbit coupling in second variation and +0.0264 from the dipolar fields between the atoms (without a sample's shape). Half the change in each element's spin–orbit energy is Ba +0.0032, Mn −0.0194, S +0.0308. That splits what two elements cause together equally between them, and would add up to the first part if second order were exact.", "Orbital moments are means over a site's atoms, projected on orthogonalised (Löwdin) atomic orbitals, in second variation, and positive where parallel to the atom's spin.", "The dipolar part is summed over the spin density of the run without spin–orbit coupling. It leaves out each atom's field on itself, taking an atom to be all the points that lie nearest to it. With touching spheres as the atoms, it would be +0.0263 meV per magnetic atom, in place of +0.0264.", "In its projected form, r²SCAN sees the spin density only along the direction that is being tested, so a tilt of the spins away from that direction has no exchange field.", "The finest k-mesh has 320 points, with a smearing of 0.05 eV. The directions are compared by their free energies at that smearing. The PAW data and the cutoff, of 528 eV, are the defaults of the DFT code.", "The remaining notes are on the crystal's structure and ground state.", "Without a U, the gap in r²SCAN of a compound with moments on an open d shell can be several times too narrow."]}, "run_times": {"this_property": ["r²SCAN single point (18 atoms, 40 k-points, spin-polarised): 25 s on 4 vCPUs (Intel Xeon).", "NumPy and SciPy, dipolar sum over the spin density: 13 s on 4 vCPUs (Intel Xeon).", "r²SCAN single point with force-theorem magnetic anisotropy, continued from the converged state, 2 runs (18 atoms, 40 k-points, spin-polarised): 87 s and 4.7 min (320-point k-mesh for the non-self-consistent bands) on 4 vCPUs (Intel Xeon).", "Together these used 27 vCPU-minutes."]}}